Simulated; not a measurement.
{"formula": "Zr2CoIrBi2", "space_group": "Pm", "property": "Bader charges", "method": {"name": "r²SCAN, with Bader's analysis of the density", "program": "our DFT code", "known_error": "In our tests on over 100 crystals, our DFT code's and VASP's mean charges of an element differed by 0.01 e in the median, and by about 0.3 e at most, in perchlorates, where our DFT code's match a calculation with all the electrons."}, "notes": ["Sites are numbered by element in the order of the structure's list, and are given only where an element's atoms differ by 0.05 e or more.", "A Bader charge is not an oxidation state: in a salt it's usually smaller, and in an alloy it also counts how the atoms share the space.", "Our own script averages the atoms' charges, and gives any maximum of the density on a bond between two like atoms of a non-metal or metalloid to those atoms.", "The values leave out spin–orbit coupling.", "The remaining notes are on the crystal's structure and ground state.", "r²SCAN puts the magnetic metals Cr, Fe and Co too low in energy beside many of their compounds, so one that has been made can seem unstable, most of all where that element is among its competing phases.", "Without spin–orbit coupling, the gap in r²SCAN of a compound of Pb, Bi or Po can be far wider than the real one, as it is in PbTe and Bi₂Te₃.", "With spin–orbit coupling a gap in r²SCAN is usually too narrow, so it needn't be nearer the real one than the gap without."], "caution": "The crystal's structure or ground state is in some doubt; see the notes after the results.", "structure": {"cell": {"a": 7.75, "b": 4.468, "c": 14.82, "beta": 99.89}, "sites": [["Zr", "1a", 0, 0, 0], ["Zr", "1a", 0.2449, 0, 0.7489], ["Zr", "1a", 0.4934, 0, 0.4922], ["Zr", "1a", 0.7517, 0, 0.2504], ["Zr", "1b", 0.2468, 0.5, 0.2509], ["Zr", "1b", 0.4946, 0.5, 0.9998], ["Zr", "1b", 0.7474, 0.5, 0.7481], ["Zr", "1b", 0.9971, 0.5, 0.492], ["Co", "1a", 0.0617, 0, 0.188], ["Co", "1a", 0.308, 0, 0.9374], ["Co", "1a", 0.8102, 0, 0.4324], ["Co", "1b", 0.3079, 0.5, 0.432], ["Ir", "1a", 0.5576, 0, 0.6834], ["Ir", "1b", 0.0587, 0.5, 0.6838], ["Ir", "1b", 0.5606, 0.5, 0.1872], ["Ir", "1b", 0.8104, 0.5, 0.9373], ["Bi", "1a", 0.1224, 0, 0.3718], ["Bi", "1a", 0.3618, 0, 0.1217], ["Bi", "1a", 0.6111, 0, 0.8751], ["Bi", "1a", 0.8684, 0, 0.614], ["Bi", "1b", 0.1324, 0.5, 0.8766], ["Bi", "1b", 0.3688, 0.5, 0.6146], ["Bi", "1b", 0.6246, 0.5, 0.3776], ["Bi", "1b", 0.8848, 0.5, 0.1286]], "relaxed_in": "r²SCAN", "starting_structure": "a calculated one from the Open Quantum Materials Database"}, "values": {"mean_charges_e": {"Zr": 1.57, "Co": -0.91, "Ir": -1.66, "Bi": -0.29}, "charges_of_unlike_sites_e": {"Zr1": 1.57, "Zr2": 1.63, "Zr3": 1.51, "Zr4": 1.58, "Zr5": 1.52, "Zr6": 1.57, "Zr7": 1.68, "Zr8": 1.51, "Bi1": -0.58, "Bi2": -0.29, "Bi3": -0.15, "Bi4": -0.13, "Bi5": -0.3, "Bi6": -0.13, "Bi7": -0.44, "Bi8": -0.29}, "mean_basin_volumes_Å3": {"Zr": 15.3, "Co": 17.0, "Ir": 25.2, "Bi": 26.8}}, "ground_state": {"method": "r²SCAN", "program": "our DFT code", "energy_above_hull_meV_per_atom": 15, "magnetic_order": "none"}, "notes_on_the_results": {"notes": ["The remaining notes are on the crystal's structure and ground state.", "The ground state's band edges weren't searched for again with spin–orbit coupling, so its gap with that may be too wide."]}, "run_times": {"this_property": ["Our DFT code, r²SCAN single point with Bader charges (24 atoms, 84 k-points): 62 s on 16 vCPUs (AMD EPYC)."]}}